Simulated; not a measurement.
{"formula": "HfIrSb", "space_group": "F-43m", "property": "Seebeck coefficient against doping and temperature", "of": {"carriers": "holes"}, "method": {"name": "Boltzmann equation at a constant relaxation time, on r²SCAN's bands with spin–orbit coupling", "program": "The DFT code and BoltzTraP2 26.3.1", "known_error": "In our only tests with gaps over 1 eV in r²SCAN, on three oxides and TiCoSb, whose gaps reach 2.2 eV, it fell short of all 14 measured coefficients, typically by a third."}, "notes": ["BoltzTraP2 interpolated the bands from 98 k-points that symmetry leaves distinct, and misses further points near the edges by about 2 meV.", "Each mass is that of one parabolic band with as many holes and the same conductivity or Seebeck coefficient.", "While one sign of carrier conducts, the coefficient depends on how the relaxation time changes with energy, and not on its length. The second set of values has scattering in proportion to the density of states, which in doped crystals missed measurements by more, nearly always falling short, and sometimes had the wrong sign.", "Doping only moves the Fermi level in the static crystal's bands, which is crude at 10²¹ per cm³. Phonon drag and polarons are left out, and whether the crystal can be so doped or so heated isn't calculated.", "The remaining notes are on the crystal's structure and ground state.", "The gap in r²SCAN is typically 20 to 30% too narrow, by our tests.", "With spin–orbit coupling a gap in r²SCAN is usually too narrow, so it needn't be nearer the real one than the gap without."], "caution": "Some of these results are doubtful; see the notes after them.", "structure": {"cell": {"a": 6.299}, "sites": [["Hf", "4a", 0, 0, 0], ["Ir", "4c", 0.25, 0.25, 0.25], ["Sb", "4b", 0.5, 0.5, 0.5]], "relaxed_in": "r²SCAN", "starting_structure": "a calculated one from the Open Quantum Materials Database"}, "values": {"net_doping_per_cm3": [1e+18, 1e+19, 1e+20, 1e+21], "seebeck_coefficient_microvolt_per_K": {"300 K": [489, 294, 125, 43], "600 K": [592, 395, 210, 87], "900 K": [660, 465, 275, 130]}, "seebeck_coefficient_with_scattering_by_density_of_states_microvolt_per_K": {"300 K": [432, 238, 78, 8], "600 K": [524, 327, 143, 22], "900 K": [560, 382, 192, 44]}, "conductivity_over_relaxation_time_1e18_per_ohm_m_s": {"300 K": [0.05, 0.49, 4.6, 36], "600 K": [0.045, 0.45, 4.3, 34], "900 K": [0.04, 0.4, 3.9, 33]}, "undoped_seebeck_coefficient_microvolt_per_K": {"600 K": -296, "900 K": -122}, "undoped_seebeck_coefficient_with_scattering_by_density_of_states_microvolt_per_K": {"600 K": -886, "900 K": -575}, "undoped_conductivity_over_relaxation_time_1e18_per_ohm_m_s": {"600 K": 4.3e-05, "900 K": 0.0035}, "undoped_carriers_of_each_sign_per_cm3": {"600 K": 330000000000000.0, "900 K": 3.4e+16}, "fermi_level_below_the_valence_band_top_eV": {"300 K": [-0.08, -0.02, 0.07, 0.28], "600 K": [-0.22, -0.1, 0.03, 0.27], "900 K": [-0.39, -0.21, -0.02, 0.24]}, "conductivity_mass_in_electron_masses": {"300 K": [0.57, 0.57, 0.61, 0.79], "600 K": [0.63, 0.63, 0.66, 0.82], "900 K": [0.7, 0.7, 0.72, 0.86]}, "seebeck_mass_in_electron_masses": {"300 K": [0.96, 0.97, 1.0, 1.4], "600 K": [1.1, 1.1, 1.1, 1.5], "900 K": [1.2, 1.2, 1.3, 1.7]}, "highest_power_factor_over_relaxation_time_1e10_W_per_m_K2_s": {"300 K": 7.3, "600 K": 26, "900 K": 56}, "doping_at_that_power_factor_per_cm3": {"300 K": 1e+20, "600 K": 1e+21, "900 K": 1e+21}, "seebeck_coefficient_at_that_power_factor_microvolt_per_K": {"300 K": 119, "600 K": 87, "900 K": 130}, "with_a_coefficient_of_at_least_100_microvolt_per_K": {"highest_power_factor_over_relaxation_time_1e10_W_per_m_K2_s": {"600 K": 25}, "doping_at_that_power_factor_per_cm3": {"600 K": 7e+20}, "seebeck_coefficient_at_that_power_factor_microvolt_per_K": {"600 K": 101}}, "gap_of_these_bands_eV": 1.17}, "ground_state": {"method": "r²SCAN", "program": "dft", "energy_above_hull_meV_per_atom": 0, "magnetic_order": "none"}, "notes_on_the_results": {"notes": ["The bands have a gap of 1.17 eV, against a gap of 1.32 eV without spin–orbit coupling.", "Within 0.3 eV of their top, the valence bands have maxima at Γ (one valley, shared by 2 bands).", "At 900 K and light doping, the undoped crystal's own electrons and holes shrink the second set's values, which then hang on the gap.", "The undoped values hang on the gap, and the coefficient above all on the assumption that electrons and holes have the same relaxation time. At 600 and 900 K they hold only for a perfect crystal, since a real one's defects can outnumber so few carriers. At 600 K the coefficient can be tens of μV/K off, since the sums count no state over 18 kT from the Fermi level. At 300 K the gap is too wide for the sums to give them.", "The highest power factor is sought among the dopings of 10¹⁷ to 10²¹ per cm³ that give the coefficient the carriers' own sign, and leave the Fermi level within 0.5 eV of the gap. At 600 and 900 K it is still rising at one of those limits. At 600 K its coefficient is under 100 μV/K in size, so the carriers' own conduction of heat would leave a poor thermoelectric."]}, "run_times": {"this_property": ["r²SCAN+SOC single point with band energies, 4 runs (3 atoms, 5×5×5 k-mesh): from 6 s (bands at 2 k-points) to 11 s (bands at 62 k-points) on 4 vCPUs (AMD EPYC), summing to 35 s.", "BoltzTraP2, band interpolation and Boltzmann transport (3 atoms, 10 bands, 98 irreducible k-points): 17 s on 4 vCPUs (AMD EPYC).", "BoltzTraP2, band interpolation and search for valleys (3 atoms, 10 bands, 98 irreducible k-points): 26 s on 4 vCPUs (Intel Xeon).", "Together these used 5.2 vCPU-minutes."]}}